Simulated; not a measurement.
{"formula": "K2Pt(H2O2)(CN)4", "space_group": "C2/c", "property": "Bader charges", "method": {"name": "r²SCAN, with Bader's analysis of the density", "program": "our DFT code", "known_error": "In our tests on over 100 crystals, our DFT code's and VASP's mean charges of an element differed by 0.01 e in the median, and by about 0.3 e at most, in perchlorates, where our DFT code's match a calculation with all the electrons."}, "notes": ["A Bader charge is not an oxidation state: in a salt it's usually smaller, and in an alloy it also counts how the atoms share the space.", "Our own script averages the atoms' charges, and gives any maximum of the density on a bond between two like atoms of a non-metal or metalloid to those atoms.", "The values leave out spin–orbit coupling.", "The remaining notes are on the crystal's structure and ground state.", "In our tests on compounds of Rh, Ir, Pd, Pt or Au with oxygen or a halogen, the gap in r²SCAN was typically 30 to 50% narrower than HSE06's, which may itself be too wide.", "With spin–orbit coupling a gap in r²SCAN is usually too narrow, so it needn't be nearer the real one than the gap without."], "structure": {"cell": {"a": 13.403, "b": 11.192, "c": 6.532, "beta": 105.38}, "sites": [["K", "8f", 0.1666, 0.358, 0.1994], ["Pt", "4a", 0, 0, 0], ["C", "8f", 0.0537, 0.1651, 0.5182], ["C", "8f", 0.1429, 0.0634, 0.0742], ["O", "8f", 0.0558, 0.4442, 0.7903], ["N", "8f", 0.0839, 0.2629, 0.5251], ["N", "8f", 0.2267, 0.1014, 0.1172], ["H", "8f", 0.0757, 0.3838, 0.6977]], "relaxed_in": "r²SCAN", "starting_structure": "a calculated one from the Open Quantum Materials Database"}, "values": {"mean_charges_e": {"K": 0.9, "Pt": 0.65, "C": 0.87, "O": -0.65, "N": -1.47, "H": 0.62}, "mean_basin_volumes_Å3": {"K": 21.8, "Pt": 18.8, "C": 11.0, "O": 15.7, "N": 23.0, "H": 1.8}}, "ground_state": {"method": "r²SCAN", "program": "our DFT code", "energy_above_hull_meV_per_atom": 330, "magnetic_order": "none"}, "run_times": {"this_property": ["Our DFT code, r²SCAN single point with Bader charges (30 atoms, 90 k-points): 15 s on 16 vCPUs (AMD EPYC)."]}}